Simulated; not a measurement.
{"material": "amorphous SiO₂/largely crystalline HfO₂ with an oxide layer of 50% Gd and 50% La, at 10.9×10¹⁴ cations/cm²", "family": "thinner and thicker dipole layers between amorphous silica and largely crystalline hafnia", "design": {"dopant": "Gd", "codopant": "La", "share": 50, "cations": 12}, "added_cations_1e14_per_cm2": {"Gd": 5.44, "La": 5.44}, "method": "Learned potentials made this structure. NEP89 quenched the two films, and PET-MAD relaxed them, and then, with every mass set to 25 u, melted the middle of the stack at 5000 K, held it at 3200 K for 4.5 ps, cooled it to 1400 K in 9 ps and then to 100 K, and relaxed it. r²SCAN in VASP at 420 eV (PAW, Γ point, dipole correction) then relaxed it for up to 12 steps, towards 0.12 eV/Å. Atoms tagged 0 stayed where the potentials put them, and those tagged 2 moved as one body. A threshold shift is the vacuum step of a blank, which is the same stack with a layer of HfO₂, less this stack's. The learned potential is poor for open 4f shells, so it melted Y in place of Gd, and only the DFT relaxation tells the two apart. There Gd is trivalent, with its 4f electrons held in the core, so their levels are left out of the gap. Our DFT code has no PAW file of Eu, Gd or Yb with 4f in the core, so VASP calculated these cells. The undoped ones are our DFT code's. The blank's layer has as many cations as this one. What HSE06 adds to the blank is taken from a blank with eight. No cell was tested for whether bonds still join the silica to the hafnia.", "check_against_measurements": "At this dose the method failed its check. With La, Al and Y, mean shifts from the blank were 0.37 V off, where predicting no shift gives 0.29, though the three came out in the measured order. From the stack with no layer, which wasn't the check's zero, they were 0.20 V off. The measured values were interpolated or scaled from other doses, and the other elements and quantities are unchecked at this one. Measured with Gd alone, in other stacks: about −0.35 V from a cap of unknown dose, though +0.11 V without the gate's silicon overlayer (Caraveo-Frescas et al., Applied Physics Letters, 2012). Measured with La alone, in other stacks: −55 mV for each 10¹⁴/cm² (Suarez-Segovia et al., IEEE Electron Device Letters), and −0.35 V from a cap of unknown dose (Sato et al., VLSI Symposium 2008).", "limits": "There is no silicon channel, gate metal or fixed charge, and the layer was put at the interface by hand. The potentials have no explicit long-range electrostatics. PET-MAD's energies favour large dipoles more than r²SCAN's do, so it probably exaggerates differences between layers. The slab's free faces can set its gap. The melt's height is fixed by an assumed volume for each oxide, which the added thickness mostly repeats.", "note": "This is one small glass. Its step scatters from glass to glass by 0.6 to 1.2 V, depending on the layer, so only the mean of many is a prediction. A state's shares are of its weight inside VASP's PAW spheres, and another division would give other shares.", "zero_of_the_shifts": "The blank only adds HfO₂ to HfO₂, which should shift nothing, yet its vacuum step lies 0.41 ± 0.05 V from that of the stack with no layer, for an unknown cause. So the zero of these shifts is unsure by about that much, and those from the blank were mostly more negative than the measured ones.", "threshold_shift_of_all_cells_V": {"mean": -0.717, "standard_error": 0.077, "cells": 127, "mean_from_the_stack_with_no_layer": -0.307}, "r2SCAN": {"vacuum_step_hafnia_less_silica_eV": -1.527, "slab_gap_eV": 4.053, "highest_filled_state_shares": {"O": 0.85, "Si": 0.0, "Hf": 0.02, "Gd": 0.03, "La": 0.1}, "lowest_empty_state_shares": {"O": 0.14, "Si": 0.0, "Hf": 0.86, "Gd": 0.0, "La": 0.0}, "threshold_shift_V": 0.29, "largest_force_left_eV_per_angstrom": 0.375, "dopants": {"Gd": {"effective_coordination_number": 4.78, "oxygen_bond_angstrom": 2.243, "share_of_its_oxygens_on_Si": 0.17, "share_of_its_oxygens_on_Hf": 0.57}, "La": {"effective_coordination_number": 5.4, "oxygen_bond_angstrom": 2.436, "share_of_its_oxygens_on_Si": 0.26, "share_of_its_oxygens_on_Hf": 0.52}}, "Si_O_Si_bridges": 44, "oxygens_on_one_Si": 8, "O_O_bonds": 0}, "structure_from_the_learned_potentials": {"cell_angstrom": [10.5, 10.5, 31.0], "elements": "O Si O O Si Si O O O O O Si O Si O Si O O Si O O O O Si Si O Si O Si O Si O O O Si Si O O Si O O O Si O Si O Si Si Si O O O Si Si O O O Si O O O O O O O Si O O O O O O O O O Hf Hf O O O O O O O O Hf O O O O O O O Hf O O O O O O Hf Hf O O O O Hf O Hf Hf O O O Hf Hf O O O O Hf O O O Hf O Hf O O O Hf Hf Hf O Hf O Hf O Hf Hf Hf Hf O O Hf Gd La O O La O La O O O O O Gd O O O O Gd Gd La Gd La O O O Gd La O O O", "tags": "100000110010011000101101101111001010101110010001001100001110001000001010212211122222122112221212211112211111122111121221112122222222221111221111111111111111111111111111111111", "positions_angstrom": [[8.492, 9.321, 9.679], [5.124, 1.172, 6.298], [5.323, 3.706, 8.636], [8.865, 1.651, 6.001], [7.66, 2.62, 6.52], [10.136, 1.412, 6.971], [8.975, 1.589, 10.252], [3.729, 0.493, 10.484], [8.237, 4.099, 6.267], [4.528, 6.225, 8.642], [0.167, 8.228, 12.387], [8.641, 9.618, 8.128], [7.549, 8.554, 5.276], [3.754, 6.897, 13.163], [1.792, 4.155, 12.226], [0.167, 6.698, 8.662], [8.772, 8.165, 7.426], [3.753, 8.69, 9.103], [2.878, 9.989, 9.522], [9.89, 0.076, 7.849], [9.659, 4.13, 10.218], [2.909, 6.655, 14.569], [0.75, 8.021, 7.866], [9.689, 7.173, 11.63], [1.72, 8.82, 12.053], [2.434, 0.303, 8.162], [7.36, 8.721, 10.658], [8.139, 7.638, 11.617], [3.311, 4.268, 11.633], [3.295, 4.494, 10.05], [5.025, 7.752, 8.686], [9.002, 6.321, 5.457], [5.928, 1.825, 10.398], [10.246, 2.674, 7.999], [0.974, 2.694, 12.182], [6.013, 2.256, 8.833], [0.544, 6.842, 20.067], [3.163, 4.462, 7.238], [10.054, 2.615, 9.681], [4.046, 5.36, 12.575], [6.952, 9.885, 11.654], [3.552, 1.296, 5.918], [1.809, 5.321, 6.936], [5.142, 7.561, 13.549], [9.44, 5.14, 6.486], [1.423, 5.681, 8.489], [2.34, 0.419, 6.552], [9.09, 4.288, 11.752], [8.935, 7.883, 5.817], [7.305, 10.165, 7.403], [1.708, 9.448, 10.529], [0.93, 2.258, 10.601], [4.047, 4.688, 8.63], [1.264, 8.144, 6.316], [5.156, 1.198, 7.936], [0.493, 4.634, 6.216], [6.186, 7.988, 9.809], [4.645, 1.412, 11.413], [1.954, 9.783, 13.281], [9.471, 5.82, 7.963], [0.996, 1.225, 6.146], [10.416, 8.448, 5.413], [9.646, 5.721, 12.363], [2.024, 6.709, 6.07], [6.22, 2.295, 5.808], [6.49, 9.203, 6.355], [7.465, 2.416, 8.124], [5.609, 8.139, 7.21], [10.297, 7.053, 10.155], [2.268, 9.375, 6.029], [9.97, 3.197, 12.658], [5.518, 10.246, 5.62], [4.363, 5.043, 25.674], [5.42, 5.098, 22.077], [6.847, 10.292, 23.906], [8.322, 3.292, 25.293], [9.654, 6.82, 21.571], [3.097, 8.381, 21.495], [5.624, 8.58, 22.025], [1.597, 3.289, 23.907], [4.365, 8.541, 25.671], [6.844, 3.293, 23.911], [9.57, 3.301, 23.706], [4.365, 1.542, 25.671], [8.115, 7.396, 18.931], [5.732, 5.043, 24.201], [4.322, 10.294, 23.714], [6.007, 0.248, 15.761], [3.483, 9.746, 15.856], [1.597, 6.789, 23.91], [1.923, 1.537, 25.721], [9.617, 1.544, 25.659], [5.291, 1.396, 22.052], [0.484, 5.04, 24.193], [4.922, 2.791, 19.583], [7.177, 8.543, 25.722], [1.922, 5.037, 25.723], [0.002, 9.804, 19.693], [0.393, 8.621, 22.059], [4.85, 7.914, 17.102], [9.57, 10.214, 21.483], [0.487, 8.538, 24.19], [4.319, 6.794, 23.715], [1.656, 2.939, 18.579], [2.892, 3.149, 21.048], [3.303, 5.912, 20.217], [3.111, 1.859, 19.274], [4.06, 1.099, 17.703], [6.977, 8.702, 20.026], [0.487, 1.538, 24.19], [7.178, 1.541, 25.721], [7.867, 0.106, 20.57], [5.226, 10.026, 19.789], [1.572, 8.625, 20.113], [2.597, 8.014, 16.259], [1.923, 8.54, 25.721], [7.765, 2.644, 17.88], [6.846, 6.792, 23.911], [1.6, 10.29, 23.904], [5.065, 9.905, 17.32], [8.28, 5.434, 21.271], [1.453, 1.858, 13.45], [9.616, 5.044, 25.667], [9.098, 3.469, 21.571], [9.617, 8.541, 25.662], [8.323, 6.79, 25.294], [4.317, 3.298, 23.716], [9.57, 6.793, 23.705], [7.175, 5.042, 25.724], [3.068, 3.288, 25.3], [8.324, 10.291, 25.291], [5.734, 1.542, 24.199], [9.573, 10.293, 23.705], [3.07, 10.288, 25.297], [8.376, 8.374, 21.498], [4.158, 6.542, 18.417], [8.248, 0.909, 13.918], [4.81, 3.268, 21.528], [3.069, 6.788, 25.3], [5.735, 8.543, 24.199], [4.484, 6.857, 21.584], [9.811, 3.778, 19.727], [10.008, 3.813, 16.115], [4.248, 10.126, 21.544], [1.431, 4.631, 20.177], [9.209, 8.958, 17.384], [3.924, 2.791, 11.882], [7.259, 3.059, 20.874], [6.707, 9.244, 13.974], [5.238, 0.892, 12.804], [7.4, 5.093, 19.101], [5.438, 5.188, 17.716], [0.742, 8.527, 16.085], [2.867, 3.535, 15.323], [5.634, 3.051, 15.237], [8.573, 8.824, 15.161], [7.683, 1.596, 11.937], [9.662, 0.727, 16.59], [2.842, 5.97, 17.029], [5.647, 7.05, 19.912], [2.653, 0.231, 20.412], [4.505, 4.833, 15.697], [7.436, 1.938, 15.729], [10.396, 10.278, 14.48], [6.703, 1.471, 19.388], [0.998, 4.569, 14.77], [2.791, 7.58, 12.039], [2.599, 8.261, 18.424], [7.6, 3.824, 11.976], [10.067, 2.536, 17.791], [3.798, 1.453, 14.744], [10.139, 1.629, 21.883], [7.023, 9.82, 18.136], [0.254, 4.958, 22.064]]}, "structure_after_r2SCAN": {"cell_angstrom": [10.5, 10.5, 31.0], "elements": "O Si O O Si Si O O O O O Si O Si O Si O O Si O O O O Si Si O Si O Si O Si O O O Si Si O O Si O O O Si O Si O Si Si Si O O O Si Si O O O Si O O O O O O O Si O O O O O O O O O Hf Hf O O O O O O O O Hf O O O O O O O Hf O O O O O O Hf Hf O O O O Hf O Hf Hf O O O Hf Hf O O O O Hf O O O Hf O Hf O O O Hf Hf Hf O Hf O Hf O Hf Hf Hf Hf O O Hf Gd La O O La O La O O O O O Gd O O O O Gd Gd La Gd La O O O Gd La O O O", "tags": "100000110010011000101101101111001010101110010001001100001110001000001010212211122222122112221212211112211111122111121221112122222222221111221111111111111111111111111111111111", "positions_angstrom": [[8.526, 9.288, 9.672], [5.124, 1.172, 6.298], [5.323, 3.706, 8.636], [8.865, 1.651, 6.001], [7.66, 2.62, 6.52], [10.136, 1.412, 6.971], [8.987, 1.55, 10.184], [3.723, 0.454, 10.451], [8.237, 4.099, 6.267], [4.528, 6.225, 8.642], [0.194, 8.183, 12.352], [8.641, 9.618, 8.128], [7.549, 8.554, 5.276], [3.693, 6.811, 12.968], [1.756, 4.059, 12.256], [0.167, 6.698, 8.662], [8.772, 8.165, 7.426], [3.753, 8.69, 9.103], [2.855, 9.973, 9.503], [9.89, 0.076, 7.849], [9.639, 4.116, 10.206], [2.766, 6.634, 14.307], [0.75, 8.021, 7.866], [9.678, 7.139, 11.628], [1.755, 8.725, 11.97], [2.434, 0.303, 8.162], [7.367, 8.689, 10.609], [8.14, 7.655, 11.631], [3.249, 4.16, 11.596], [3.255, 4.439, 10.023], [5.025, 7.752, 8.686], [9.002, 6.321, 5.457], [5.91, 1.818, 10.386], [10.246, 2.674, 7.999], [0.918, 2.613, 12.161], [6.013, 2.256, 8.833], [0.373, 6.762, 19.582], [3.163, 4.462, 7.238], [10.056, 2.612, 9.661], [4.037, 5.241, 12.514], [6.862, 9.873, 11.522], [3.552, 1.296, 5.918], [1.809, 5.321, 6.936], [5.084, 7.435, 13.389], [9.44, 5.14, 6.486], [1.423, 5.681, 8.489], [2.34, 0.419, 6.552], [9.067, 4.268, 11.742], [8.935, 7.883, 5.817], [7.305, 10.165, 7.403], [1.674, 9.451, 10.502], [0.929, 2.251, 10.558], [4.047, 4.688, 8.63], [1.264, 8.144, 6.316], [5.156, 1.198, 7.936], [0.493, 4.634, 6.216], [6.216, 7.924, 9.774], [4.643, 1.348, 11.377], [2.095, 9.557, 13.276], [9.471, 5.82, 7.963], [0.996, 1.225, 6.146], [10.416, 8.448, 5.413], [9.63, 5.692, 12.364], [2.024, 6.709, 6.07], [6.22, 2.295, 5.808], [6.49, 9.203, 6.355], [7.465, 2.416, 8.124], [5.609, 8.139, 7.21], [10.271, 7.025, 10.151], [2.268, 9.375, 6.029], [9.909, 3.113, 12.603], [5.518, 10.246, 5.62], [4.138, 4.937, 25.203], [5.23, 5.008, 21.63], [6.623, 10.186, 23.436], [8.098, 3.187, 24.823], [9.32, 6.741, 20.977], [2.908, 8.284, 21.08], [5.423, 8.462, 21.591], [1.373, 3.183, 23.437], [4.14, 8.435, 25.2], [6.62, 3.188, 23.44], [9.345, 3.195, 23.235], [4.141, 1.436, 25.2], [8.187, 7.082, 19.111], [5.508, 4.937, 23.73], [4.098, 10.188, 23.243], [5.898, 0.059, 15.592], [3.262, 9.76, 15.81], [1.373, 6.683, 23.439], [1.698, 1.431, 25.25], [9.393, 1.439, 25.189], [5.078, 1.29, 21.539], [0.259, 4.934, 23.722], [4.756, 2.93, 19.184], [6.952, 8.438, 25.251], [1.697, 4.931, 25.252], [-0.15, 9.714, 19.289], [0.199, 8.492, 21.588], [4.641, 7.735, 16.657], [9.396, 10.109, 21.073], [0.262, 8.432, 23.72], [4.094, 6.689, 23.245], [1.545, 2.862, 18.104], [2.679, 3.029, 20.627], [3.141, 5.778, 19.806], [2.991, 1.858, 18.888], [4.214, 1.028, 17.547], [6.812, 8.534, 19.801], [0.263, 1.433, 23.719], [6.953, 1.436, 25.25], [7.712, -0.035, 20.131], [5.064, 9.813, 19.403], [1.398, 8.507, 19.717], [2.474, 7.949, 15.95], [1.698, 8.435, 25.251], [7.598, 2.457, 17.617], [6.622, 6.686, 23.441], [1.375, 10.184, 23.434], [4.931, 9.683, 17.119], [8.041, 5.228, 21.044], [1.368, 1.613, 13.312], [9.391, 4.939, 25.196], [8.933, 3.362, 21.184], [9.393, 8.435, 25.191], [8.099, 6.685, 24.824], [4.093, 3.192, 23.245], [9.345, 6.688, 23.235], [6.951, 4.936, 25.253], [2.843, 3.182, 24.829], [8.099, 10.185, 24.821], [5.51, 1.436, 23.729], [9.348, 10.187, 23.235], [2.845, 10.183, 24.826], [8.156, 8.36, 21.351], [3.989, 6.364, 17.991], [8.271, 0.677, 13.756], [4.573, 3.196, 21.137], [2.845, 6.682, 24.829], [5.511, 8.437, 23.728], [4.28, 6.749, 21.132], [9.608, 3.703, 19.334], [9.944, 3.542, 15.931], [4.027, 10.014, 21.103], [1.222, 4.584, 19.714], [9.093, 8.671, 17.158], [3.878, 2.697, 11.852], [7.102, 2.91, 20.472], [6.648, 9.107, 13.795], [5.217, 0.798, 12.757], [7.126, 4.797, 18.847], [5.337, 5.098, 17.277], [0.59, 8.3, 15.842], [2.918, 3.44, 15.038], [5.666, 2.925, 14.899], [8.478, 8.578, 14.955], [7.697, 1.571, 11.874], [9.547, 0.402, 16.4], [2.561, 5.831, 16.704], [5.458, 6.928, 19.473], [2.524, 0.177, 19.946], [4.601, 4.731, 15.205], [7.366, 1.758, 15.486], [10.336, 10.083, 14.311], [6.395, 1.327, 19.044], [1.044, 4.624, 14.929], [2.787, 7.463, 11.782], [2.533, 8.133, 18.104], [7.563, 3.836, 11.944], [9.907, 2.232, 17.59], [3.695, 1.284, 14.574], [10.005, 1.509, 21.475], [6.891, 9.324, 17.843], [0.049, 4.887, 21.602]]}, "run_times": ["melt and quench of 2 cells with the learned potential PET-MAD, 64 runs (174 atoms): 2,532 to 4,941 s each on 4 vCPUs (AMD EPYC, Intel Xeon).", "r²SCAN relaxation in VASP, 127 runs (174 atoms): 2,236 to 8,205 s each on 16 vCPUs (AMD EPYC, Intel Xeon).", "HSE06 single point in VASP, 4 runs (174 atoms): 1,864 to 2,504 s each on 16 vCPUs (AMD EPYC, Intel Xeon)."]}